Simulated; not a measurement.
{"formula": "C6H11N3", "space_group": "C2/c", "property": "point defect", "of": {"defect": "P on N's site", "site": ["N", "8f", 0.0951, 0.067, 0.0851]}, "method": {"name": "DD-RSH-CAM supercell at one k-point, with the atoms held where r²SCAN+rVV10 left them after a search in PBEsol, and corrected for its size", "program": "VASP 6.6.1, with our DFT code for the band gap and the permittivities, and pydefect 0.10.1 for the correction"}, "notes": ["Charges from +2 to −2 were calculated, in a supercell of 160 atoms whose images lie 10.0 Å apart. There, at one mean-value k-point, away from Γ, VASP relaxed 18 defect structures with PBEsol, and then, with r²SCAN+rVV10, the best at each charge that the defect held. A relaxation stops, often at its first step in the second functional, once it is predicted to gain under 4 meV more in the first or 8 meV in the second, and that gain is counted. One that runs out of steps may have up to 50 meV left. The size correction (after Kumagai and Oba) uses a static permittivity of 2.9 to 3.5 by axis. Of three sites it is on the one that is lowest at a charge of 0, by 0.21 and 0.71 eV in PBEsol. Its other charges were started only there, and on another site its levels may differ.", "An electron that might trap itself beside it wasn't sought. Only the nearest neighbours are listed, so longer bonds may be left out.", "The remaining notes are on the crystal's structure and ground state.", "In a crystal of molecules, the gap in r²SCAN+rVV10 was typically 35 to 45% narrower than by G₀W₀ in our tests."], "caution": "Some of these results are doubtful; see the notes after them.", "structure": {"cell": {"a": 18.629, "b": 7.373, "c": 9.602, "beta": 101.21}, "sites": [["C", "8f", 0.049, 0.2235, 0.0972], ["C", "8f", 0.0766, 0.3555, -0.0039], ["C", "8f", 0.1001, 0.0807, 0.6864], ["C", "8f", 0.1586, 0.1373, 0.0509], ["C", "8f", 0.1558, 0.2173, 0.6544], ["C", "8f", 0.2286, 0.1232, 0.6586], ["H", "8f", 0.0089, 0.1883, 0.4318], ["H", "8f", 0.0447, 0.3409, 0.8872], ["H", "8f", 0.0459, 0.1421, 0.6764], ["H", "8f", 0.0605, 0.2759, 0.207], ["H", "8f", 0.072, 0.4965, 0.0274], ["H", "8f", 0.1162, 0.0299, 0.7958], ["H", "8f", 0.137, 0.2745, 0.5484], ["H", "8f", 0.1619, 0.3268, 0.7321], ["H", "8f", 0.2321, 0.2841, 0.3751], ["H", "8f", 0.2481, 0.4186, 0.2321], ["H", "8f", 0.2653, 0.0922, 0.0396], ["N", "8f", 0.0951, 0.067, 0.0851], ["N", "8f", 0.1529, 0.3031, 0.002], ["N", "8f", 0.2185, 0.0318, 0.0621]], "relaxed_in": "r²SCAN+rVV10", "starting_structure": "a measured one from the Crystallography Open Database"}, "values": {"host_band_gap_eV": 7.54, "stable_charges": null, "transition_levels": [{"charges": "0/-1", "above_valence_band_eV": null, "below_conduction_band_eV": null}, {"charges": "-1/-2", "above_valence_band_eV": null, "below_conduction_band_eV": null}]}, "ground_state": {"method": "r²SCAN+rVV10", "program": "our DFT code", "energy_above_hull_meV_per_atom": 141, "magnetic_order": "none"}, "notes_on_the_results": {"notes": ["VASP then ran DD-RSH-CAM on three of the defect's structures and on the perfect cell, with the atoms held. Those are the states that were stable in r²SCAN or might become so, and the hybrid hasn't tested any other charge. The valence-band top is the perfect cell's highest level, moved by r²SCAN's step from its k-point to the true top, and the gap of 7.5 eV is DD-RSH-CAM's by our DFT code. DD-RSH-CAM's share of exact exchange falls from 100% at short range to 39% at long range, which is the inverse of the crystal's electronic permittivity, and is half way between at 0.4 Å.", "The study in r²SCAN has these doubts. At a charge of −1, but for the move of the conduction-band bottom to HSE06's, electrons are bound hardly more deeply than in the perfect crystal, if at all, and may lie on the host. So that charge isn't counted. Whether a charge more negative than 0 is stable isn't known, since that turns on an energy that this method can't give. The hybrid ran only on its structures, so a level beside a charge of −1 isn't settled here either.", "As the Fermi level rises through the gap, the defect's charge seems to go from 0 to −1, then −2. (0/−1) isn't settled, and came out 6.43 eV above the valence-band top and 1.11 eV below the conduction-band bottom. (−1/−2) isn't settled, and came out 7.36 eV above the valence-band top and 0.18 eV below the conduction-band bottom. No positive state was found to be stable in the gap.", "Counting from the valence-band top, the study from r²SCAN+rVV10's energies, in HSE06's gap of 5.4 eV, has (0/−1) at 4.89 eV. That puts (0/−1) 0.48 eV below HSE06's conduction-band bottom. Not all of that study's levels are settled.", "At a charge of 0, it has 3 C at 1.83 Å, where N had 3 C at 1.39 to 1.46 Å, and lies 0.6 Å off the site, and 3 H atoms have moved 0.6 to 0.7 Å away from the defect's site. At a charge of −1, with one unpaired electron and 58% of the atoms' spin on one C, it has 3 C at 1.78 to 1.86 Å, where N had 3 C at 1.39 to 1.46 Å, and lies 0.9 Å off the site, and 3 H atoms have moved 0.9 to 1.0 Å off their sites. At a charge of −2, it has 3 C at 1.78 to 1.87 Å, where N had 3 C at 1.39 to 1.46 Å, and lies 1.0 Å off the site, and 3 H atoms have moved 1.1 to 1.5 Å off their sites.", "At a charge of −2, DD-RSH-CAM leaves a force of 1.6 eV/Å, net of any in the perfect cell, on an atom, so that state might gain up to some tenths of an eV by relaxing.", "That near the conduction-band bottom, and at so high a charge, (−1/−2) may not lie in the gap at all, given the error of the correction for the cell's size.", "The remaining notes are on the crystal's structure and ground state.", "Its volume ends 6% smaller than in the measured structure from which it began. The calculation leaves out thermal and zero-point expansion."], "on_the_method": {"known_error": "This sort of defect wasn't checked systematically, but donors' levels deeper than 0.1 eV were 0.4 eV from measured ones on average, and anion vacancies' 0.2 eV."}}, "run_times": {"this_property": ["Our DFT code, r²SCAN DFPT permittivity and Born charges with their ground state (80 atoms, 15 k-points, further k-points of its own for the field's response): 17 s on 16 vCPUs (AMD EPYC).", "Our DFT code, RPA@r²SCAN dielectric matrix at one q-point with its ground state (80 atoms, 3 k-points, 2,699 empty bands, 100 eV screening cutoff): 4.8 min on 16 vCPUs (Intel Xeon).", "Our DFT code, DD-RSH-CAM single point (80 atoms, 9 k-points): 2.8 min on 16 vCPUs (Intel Xeon).", "Our DFT code, DD-RSH-CAM's screened stand-in single point with band energies (80 atoms, 9 k-points, bands at 3 k-points): 7.4 min on 16 vCPUs (Intel Xeon).", "Our DFT code, r²SCAN single point, 2 runs (80 atoms): 8 s (15 k-points) and 40 s (72 k-points) on 16 vCPUs (Intel Xeon).", "Our DFT code, r²SCAN single point with band energies, 3 runs (80 atoms): from 11 s (15 k-points, bands at 16 k-points) to 25 s (15 k-points, bands at 51 k-points) on 16 vCPUs, summing to 54 s.", "Our DFT code, HSE06 single point with band energies (80 atoms, 9 k-points, bands at 2 k-points): 4.7 min on 16 vCPUs (Intel Xeon).", "Our DFT code, r²SCAN DFPT Γ-point phonons, permittivity and Born charges with their ground state (80 atoms, 15 k-points, further k-points of its own for the field's response): 3.6 min on 16 vCPUs (Intel Xeon).", "pydefect, finite-size charge corrections, 20 runs: 2 to 3 s each on 4 vCPUs, summing to 44 s.", "Its runs, timed or not, include those on the perfect crystal, and the semilocal search for the defect's structures."]}}